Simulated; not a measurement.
{"material": "amorphous Si₁₅As₆Se₇₉", "family": "selector and phase-change alloys", "design": {"base": "Se", "second": "Si", "second_percent": 15, "third": "As", "third_percent": 6, "fourth": null, "fourth_percent": 0}, "nominal_atomic_percent": {"As": 6.0, "Se": 79.0, "Si": 15.0}, "method": "One cell of this glass, which learned potentials quenched from the melt and DFT then relaxed. One cell's values scatter about the glass's. The melts were cooled under a load, which was chosen to bring six trial glasses near their measured densities. So fast a quench leaves more disorder than a real glass has, and the composition may really crystallise or unmix. VASP then calculated the cells in r²SCAN+rVV10 at one k-point, without spin. A learned potential proposes how the ions follow a strain or a field, and directions in which it slides are pinned. That can leave one cell's modulus a fifth too high. The moduli are Voigt's averages, an upper bound. Neighbours are counted within 0.4 Å of the sum of their covalent radii but not across four-membered rings, and their means are over the atoms. The mean bond length averages each kind of bond's median. The formation energy is from the elements' crystals and molecules, with no correction. The electrons' responses are plain r²SCAN's. The spectrum is of independent electrons on a finer mesh, with the empty bands raised by HSE06's shift. Tauc's line is fitted where α is 100,000 to 400,000 per cm. The index is at 1550 nm, from that spectrum alone. The index leaves out the defects' absorption, below the Tauc gap or under 0.25 eV in r²SCAN. A nearly gapless cell's index can be a fifth from the others'.", "check_against_measurements": {"summary": "Against measurements on chalcogenide films and glasses, this method's mean error, and its root-mean-square error in a change, were: density 3% low and 4% (32 cases, and 1 with no value); Young's modulus 14% low and 20% (32 cases); index 7% high and 11% (18 cases); dielectric constant κ 4% high and 24% (8 cases, and 2 with no value); Tauc gap 22% low and 29% (27 cases). Over amorphous materials of all sorts, they were 1% high and 2% for 50 bond lengths, and 1% high and 13% for 53 coordination numbers. Between like materials the Tauc gap did no better than predicting no change. There were too few cases to judge dielectric constant κ. No formation energy or thermal conductivity was compared.", "properties": {"density": {"bar": "met", "least_change_taken_as_resolved": "10%"}, "Young's modulus": {"bar": "missed, with an error in a change of 20%, against a bar of 13% and 44% for predicting no change", "least_change_taken_as_resolved": "22%"}, "refractive index": {"bar": "missed, with an error in a change of 11%, against a bar of 3.5% and 22% for predicting no change", "least_change_taken_as_resolved": "13%"}, "mean bond length": {"bar": "missed, with an error in a change of 2.7% among films, against a bar of 2% and 22% for predicting no change", "least_change_taken_as_resolved": "4%"}, "mean coordination number": {"bar": "missed, with an error in a change of 13% (15% among films), against a bar of 10% and 69% for predicting no change", "least_change_taken_as_resolved": "17%"}}, "failed": {"Tauc gap, between like materials": "an error in a change of 29%, against a bar of 9% and 24% for predicting no change"}}, "atoms_in_the_cell": {"As": 6, "Se": 79, "Si": 15}, "density_g_per_cm3": 3.7, "mean_coordination": 2.36, "mean_bond_length_angstrom": 2.331, "formation_energy_ev_per_atom": -0.15, "static_dielectric_constant": 6.332, "refractive_index": 2.297, "tauc_gap_ev": 1.77, "electronic_dielectric_constant": 5.266, "hse06_gap_between_levels_at_gamma_ev": 2.123, "failures": ["It gave no elastic constants. They came out unstable, which this method's noise can cause."], "structure_from_the_learned_potential": {"cubic_cell_side_angstrom": 14.627, "positions_angstrom": {"As": [[3.246, 5.935, 2.754], [7.563, 7.691, 6.554], [0.831, 9.459, 0.423], [2.967, 1.898, 2.294], [8.818, 6.502, 13.613], [5.989, 8.304, 13.609]], "Se": [[7.751, 14.342, 6.311], [4.757, 8.334, 8.627], [3.35, 6.624, 7.787], [6.837, 13.22, 9.733], [12.164, 9.705, 7.492], [4.941, 1.194, 1.049], [4.169, 0.301, 7.793], [7.567, 8.342, 4.2], [2.637, 4.588, 4.681], [7.825, 12.537, 0.674], [11.093, 13.494, 1.402], [12.432, 12.243, 9.885], [2.322, 2.933, 13.69], [0.451, 4.154, 3.83], [0.601, 12.805, 1.306], [11.533, 2.626, 0.624], [10.755, 13.279, 7.096], [6.722, 0.264, 12.94], [10.263, 10.218, 2.494], [5.736, 10.547, 12.685], [3.385, 11.701, 9.582], [9.31, 11.166, 4.394], [6.339, 9.092, 1.222], [5.777, 0.445, 10.832], [9.805, 6.579, 2.187], [3.827, 7.961, 3.918], [9.416, 6.311, 11.276], [12.241, 8.88, 11.368], [2.79, 14.406, 3.429], [12.595, 0.636, 1.361], [3.722, 7.54, 13.969], [11.27, 8.182, 3.089], [13.741, 7.843, 14.53], [14.372, 6.178, 2.984], [0.852, 10.573, 12.917], [9.233, 8.898, 13.629], [8.588, 1.21, 2.711], [4.04, 11.986, 0.944], [6.571, 4.306, 9.092], [10.795, 5.769, 0.195], [7.521, 2.301, 8.335], [9.185, 2.975, 12.128], [1.165, 1.608, 0.694], [1.505, 3.719, 8.269], [0.209, 5.935, 0.601], [14.467, 6.777, 6.668], [3.812, 4.683, 11.403], [0.925, 1.191, 5.79], [9.477, 4.438, 6.648], [12.752, 3.529, 7.156], [8.838, 3.526, 3.104], [9.784, 6.745, 6.913], [14.347, 12.351, 6.282], [13.859, 14.068, 12.665], [10.545, 3.722, 4.696], [6.249, 5.75, 6.024], [11.225, 12.008, 14.192], [1.189, 2.504, 11.68], [13.855, 10.898, 1.511], [13.813, 14.354, 5.154], [8.998, 0.562, 12.59], [0.729, 6.552, 10.837], [13.325, 5.585, 10.096], [5.401, 11.457, 6.72], [1.948, 9.797, 6.582], [1.074, 14.176, 9.444], [13.707, 0.804, 9.098], [0.849, 8.686, 9.819], [3.754, 7.036, 11.674], [6.306, 13.148, 3.406], [6.06, 4.068, 11.398], [12.694, 3.242, 13.349], [10.74, 13.062, 4.769], [9.053, 12.268, 13.244], [2.722, 13.745, 12.799], [11.35, 2.612, 11.448], [9.256, 9.932, 9.917], [5.594, 5.35, 2.432], [5.618, 2.143, 4.914]], "Si": [[10.002, 8.495, 11.535], [14.569, 2.221, 7.552], [6.057, 11.126, 0.232], [6.109, 1.171, 6.937], [0.82, 12.747, 13.632], [5.819, 6.89, 4.099], [11.526, 10.163, 9.642], [1.471, 7.908, 7.781], [4.993, 12.882, 8.463], [3.798, 10.271, 7.834], [14.222, 4.995, 8.101], [1.112, 0.202, 11.631], [7.081, 0.515, 4.268], [4.573, 13.865, 2.129], [12.517, 11.963, 7.615]]}}, "structure_relaxed_by_dft": {"cubic_cell_side_angstrom": 14.722, "positions_angstrom": {"As": [[3.345, 6.247, 2.623], [7.943, 7.829, 6.517], [0.693, 9.413, 0.532], [2.862, 1.683, 2.436], [8.976, 6.61, 13.82], [6.093, 8.37, 13.455]], "Se": [[7.808, 14.561, 6.315], [4.86, 8.468, 8.87], [3.482, 6.72, 8.057], [6.929, 13.52, 9.78], [12.313, 9.834, 7.615], [4.828, 1.024, 1.136], [4.197, 0.315, 7.793], [7.664, 8.518, 4.175], [2.321, 5.188, 4.535], [7.699, 12.679, 0.618], [11.099, 13.555, 1.275], [12.328, 12.481, 9.897], [2.259, 2.727, 13.916], [0.554, 4.02, 3.493], [0.543, 12.723, 1.365], [11.485, 2.594, 0.605], [10.796, 13.367, 7.014], [6.605, 0.521, 12.997], [10.22, 10.408, 2.372], [5.722, 10.679, 12.723], [3.508, 11.865, 9.718], [9.37, 11.378, 4.308], [6.41, 9.041, 1.024], [5.742, 0.597, 10.841], [9.868, 6.713, 2.335], [3.999, 8.117, 4.005], [9.744, 6.381, 11.53], [12.465, 9.112, 11.487], [2.733, 14.247, 3.523], [12.596, 0.604, 1.252], [3.896, 7.503, 13.946], [11.358, 8.432, 2.955], [13.851, 7.776, 14.426], [13.766, 5.583, 2.712], [1.233, 10.509, 13.156], [9.473, 9.002, 13.813], [8.507, 1.206, 2.667], [4.042, 11.861, 1.097], [6.528, 4.456, 9.08], [10.838, 5.784, 0.394], [7.501, 2.452, 8.319], [9.244, 3.088, 11.942], [1.083, 1.398, 0.813], [1.534, 3.78, 8.492], [0.092, 5.852, 0.536], [14.708, 6.836, 6.813], [3.998, 4.407, 11.741], [1.05, 1.152, 5.953], [9.653, 4.449, 6.57], [12.985, 3.55, 7.111], [8.822, 3.5, 3.078], [10.128, 6.729, 6.663], [14.429, 12.487, 6.368], [14.006, 13.884, 12.767], [10.611, 3.622, 4.601], [6.512, 5.947, 6.116], [11.056, 12.16, 14.068], [1.083, 2.358, 11.925], [13.702, 10.951, 1.247], [13.969, 14.522, 5.262], [8.908, 0.768, 12.719], [0.611, 6.515, 10.913], [13.282, 5.642, 10.108], [5.505, 11.561, 6.858], [2.035, 9.88, 6.805], [1.116, 14.207, 9.543], [13.883, 0.822, 9.212], [0.873, 8.702, 10.031], [3.59, 6.723, 11.758], [6.319, 13.199, 3.501], [6.316, 4.267, 11.418], [12.615, 3.338, 13.431], [10.831, 13.247, 4.673], [8.876, 12.579, 13.259], [2.795, 13.764, 12.959], [11.446, 2.47, 11.552], [9.385, 9.918, 10.067], [5.675, 5.446, 2.538], [5.566, 2.167, 4.919]], "Si": [[10.253, 8.596, 11.725], [0.045, 2.251, 7.672], [6.035, 11.141, 0.197], [6.123, 1.237, 6.954], [0.937, 12.681, 13.798], [5.971, 7.005, 4.167], [11.623, 10.318, 9.754], [1.576, 7.972, 8.0], [5.083, 13.049, 8.55], [3.914, 10.376, 8.008], [14.349, 5.04, 8.198], [1.138, 0.047, 11.77], [7.031, 0.537, 4.27], [4.54, 13.78, 2.225], [12.558, 12.108, 7.642]]}}, "run_times": ["melt and quench on a learned NEP in LAMMPS, and an anneal on PET-MAD-S 1.6, 6 runs (100 atoms): 719 to 793 s each on 4 vCPUs (Intel Xeon).", "r²SCAN+rVV10 relaxation in VASP, 6 runs (100 atoms): 263 to 2,231 s each on 16 vCPUs (AMD EPYC, Intel Xeon).", "r²SCAN response to a field in VASP, 4 runs (100 atoms): 1,042 to 1,936 s each on 16 vCPUs (AMD EPYC, Intel Xeon).", "r²SCAN+rVV10 force constants in VASP, 4 runs (100 atoms): 418 to 808 s each on 16 vCPUs (AMD EPYC, Intel Xeon).", "r²SCAN+rVV10 elastic constants in VASP, with no result: 861 s on 16 vCPUs (AMD EPYC).", "HSE06 levels in VASP, 4 runs (100 atoms): 136 to 223 s each on 16 vCPUs (AMD EPYC, Intel Xeon).", "r²SCAN optical spectrum in VASP, 4 runs (100 atoms): 430 to 713 s each on 16 vCPUs (AMD EPYC, Intel Xeon).", "r²SCAN+rVV10 elastic constants in VASP, 5 runs (100 atoms): 659 to 1,114 s each on 16 vCPUs (AMD EPYC, Intel Xeon)."]}